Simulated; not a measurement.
{"formula": "CuNiAsS2", "space_group": "Cmc2_1", "property": "relaxed structure and formation energy", "method": {"name": "r²SCAN", "program": "dft", "known_error": "On compounds other than oxides and halides in our tests, it missed measured formation enthalpies by 0.06 eV per atom and volumes by 1.6% on average. Its competing phases and elements may have used one too. Put on one zero, their energies agreed within 0.13 meV per atom in nine of ten, but about one magnetic run in fifty ended in another state."}, "notes": ["A learned potential took the relaxation's first steps, and DFT finished it. No distortion of lower symmetry was looked for, except any that an order of spins or orbitals brings, so the crystal may be unstable against one.", "The hull is built from a list of measured and predicted phases of these elements, in the same method. Most of those were relaxed by a learned potential and then loosely by DFT, which in a few left the potential's cell as it was.", "In our tests the cohesive energies of 22 transition metals missed by 0.4 eV per atom on average, and a compound carries its elements' errors in proportion.", "The states at the Fermi level are averaged over about 0.1 eV.", "A label such as S1 counts that element's sites, in the structure's order.", "Our list of phases has no other structure of this formula, so none was compared."], "values": {"formation_energy_eV_per_atom": -0.353, "energy_above_hull_meV_per_atom": 7, "cohesive_energy_eV_per_atom": 3.82, "band_gap_eV": 0.0, "states_at_fermi_level_per_eV_per_atom": 0.4, "unenhanced_sommerfeld_coefficient_mJ_per_K2_per_mol_of_atoms": 0.94, "density_g_per_cm3": 5.43, "volume_Å3_per_atom": 15.99, "magnetic_order": "none", "dimensions_of_bonding": 3, "is_polar": true, "nearest_neighbours_Å": {"Cu–S": 2.22, "Ni–S": 2.26, "As–S": 2.28}, "neighbours": {"Cu": "4 S (1 at 2.22, 1 at 2.25 and 2 at 2.27 Å) [CuS₄ tetrahedron, angles 102 to 124°]", "Ni": "3 S (1 at 2.26 and 2 at 2.34 Å) and 3 As (2 at 2.37 and 1 at 2.38 Å) [NiS₃As₃ octahedron, angles 81 to 100°]", "As": "1 S at 2.28 Å and 3 Ni (2 at 2.37 and 1 at 2.38 Å)", "S1": "2 Cu at 2.22 and 2.25 Å and 2 Ni at 2.34 Å", "S2": "1 Ni at 2.26 Å, 2 Cu at 2.27 Å and 1 As at 2.28 Å"}, "shortest_distances_of_other_pairs_Å": {"Cu–Cu": 3.23, "Ni–Ni": 3.58, "Cu–Ni": 3.87}, "lowest_mixture_of_other_formulas": [{"formula": "Cu9As4S12", "space_group": "R3", "share_of_atoms": 0.521, "formation_energy_eV_per_atom": -0.323, "structure_is_by_analogy": true}, {"formula": "NiS", "space_group": "P6_3/mmc", "share_of_atoms": 0.283, "formation_energy_eV_per_atom": -0.486}, {"formula": "NiAs2", "space_group": "Pnnm", "share_of_atoms": 0.175, "formation_energy_eV_per_atom": -0.28, "structure_is_from": "the Materials Project"}, {"formula": "Cu3S2", "space_group": "P-42_1m", "share_of_atoms": 0.021, "formation_energy_eV_per_atom": -0.267, "structure_is_by_analogy": true}], "energy_above_that_mixture_meV_per_atom": 7}, "structure": {"cell": {"a": 3.584, "b": 15.611, "c": 5.718}, "sites": [["Cu", "4a", 0, 0.048, 0], ["Ni", "4a", 0, 0.3249, 0.0105], ["As", "4a", 0, 0.2652, 0.3943], ["S", "4a", 0, 0.0872, 0.6219], ["S", "4a", 0, 0.3793, 0.6434]], "relaxed_in": "r²SCAN", "before_relaxation": {"source": "a guess, made by putting other elements into another crystal's structure, and relaxing or resizing it with learned potentials", "space_group": "Cmc2_1", "cell": {"a": 3.616, "b": 15.433, "c": 5.717}, "sites": [["Cu", "4a", 0, 0.0478, 0], ["Ni", "4a", 0, 0.3255, 0.0119], ["As", "4a", 0, 0.2643, 0.3974], ["S", "4a", 0, 0.0882, 0.6224], ["S", "4a", 0, 0.3813, 0.6413]]}}, "notes_on_the_results": {"notes": ["Through its 4 S, Cu shares corners with 4 Cu (Cu–S–Cu 92 to 104°) and 6 Ni. Through its 3 S, Ni shares corners with 6 Cu and 2 Ni (Ni–S–Ni 100°). That count leaves out As.", "The formation energy is relative to fcc Cu, ferromagnetic fcc Ni, black As (not its usual form) and orthorhombic S₈.", "The relaxed crystal is itself among the listed phases, one built by analogy with a form of CuPtAsS₂.", "Weak moments appear on a coarse mesh of k-points, but not on the finest."]}, "run_times": {"relaxation_and_ground_state": ["The learned potential PET-OMat, first guess at the structure, which DFT may not use (10 atoms): 10 s on 4 vCPUs (AMD EPYC).", "r²SCAN single point, 4 runs (10 atoms): from 18 s (60 k-points, spin-polarised) to 59 s (320 k-points, spin-polarised, light settings) on 4 vCPUs (AMD EPYC), summing to 2.7 min.", "r²SCAN single point, 10 runs: from 15 s (10 atoms, 360 k-points, spin-polarised, light settings) to 89 s (10 atoms, 756 k-points, spin-polarised) on 16 vCPUs, summing to 6.7 min.", "r²SCAN relaxation, 2 runs (10 atoms, 288 k-points, spin-polarised, 6 steps): 29 to 32 s each on 16 vCPUs (AMD EPYC).", "r²SCAN single point with band energies (10 atoms, 360 k-points, bands at 235 k-points): 18 s on 16 vCPUs (AMD EPYC).", "Together these used 2.3 vCPU-hours."]}}